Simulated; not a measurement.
{"formula": "B4C", "space_group": "Cm", "property": "a dopant's or impurity's charge states, levels and formation energy", "of": {"defect": "interstitial Ar"}, "series": ["Guests between the atoms in B4C (Cm)", "Ar between the atoms in different crystals"], "results": {"r²SCAN": {"method": {"name": "r²SCAN supercell at one k-point, searched from several starting structures in PBEsol, corrected for its size, and set against HSE06's band edges, with the energies of the states that are stable or nearly so from a larger supercell of 315 atoms", "program": "VASP 6.6.1 for the supercells and the alignment of the band edges, and our DFT code for the host's permittivities, gap in HSE06 and competing phases, with our own scripts for the search, the relaxations and the size correction", "known_error": "As it's run here, against 10 measured levels of interstitials (all in Si or Ge), this method was 0.08 eV off on average, or 7% of the gap (18% at worst), where guessing mid-gap is 27% off. Any that it didn't find in the gap (2) count as at its edge. That passed our mark. The tests of the method as it's run here weren't blind: the calculation, and our rules for which values count, were refined after results on those cases had been seen, though nothing was fitted to them. Formation energies were checked only for 8 interstitial 3d metals in Si, and were 0.43 eV (16%) from measured ones on average, and mostly too low.", "formation_energies": "They are VASP's, all lowered by 0.08 eV, which is our DFT code's difference from it on single points at a charge of 0, each with its own elements. That is because VASP's PAW files here are lighter."}, "values": {"host_band_gap_in_HSE06_eV": 3.8, "stable_charges": [2, 0, -2], "transition_levels": [{"charges": "+2/0", "above_valence_band_eV": 1.59, "below_conduction_band_eV": 2.2}, {"charges": "0/-2", "above_valence_band_eV": 3.04, "below_conduction_band_eV": 0.76}], "formation_energy_with_fermi_level_at_valence_band_top_eV": {"+2": 8.58, "+1": 10.35, "0": 11.77, "-1": 15.26, "-2": 17.84}, "formation_energy_with_fermi_level_in_mid_gap_eV": 11.77, "growth_for_these_energies": {"favours_the_defect": "most", "chemical_potentials_from_elements_at_0_K_eV": {"Ar": 0.0}, "in_equilibrium_with": ["elemental Ar"]}}, "bader_charges": {"method": "Bader's partition of r²SCAN's density in our DFT code, on VASP's structures and spins, in units of e. They are usually much smaller than formal charges.", "by_the_cell's_charge": {"+2": {"guest": 0.09, "nearest_neighbours": [{"element": "C", "count": 1, "mean_charge": -1.51, "in_the_perfect_crystal": -2.62}]}, "0": {"guest": 0.09, "nearest_neighbours": [{"element": "C", "count": 1, "mean_charge": -1.56, "in_the_perfect_crystal": -2.62}]}, "−2": {"guest": 0.08, "nearest_neighbours": [{"element": "C", "count": 1, "mean_charge": -1.57, "in_the_perfect_crystal": -2.62}]}}}, "second_code": {"method": "Our DFT code repeated the stable states in r²SCAN as single points on VASP's structures and spins, with its own PAW files and its own energies of the elements. It then searched each for a lower electronic state, with the spin free and the atoms held. The structures, the band edges, any change in a larger supercell and any hydrogen-like estimate are taken from the first calculation, so those aren't checked.", "levels_above_valence_band": {"(+2/0)": {"VASP_eV": 1.59, "dft_eV": 1.58, "difference_as_percent_of_the_gap": -0.4}, "(0/−2)": {"VASP_eV": 3.04, "dft_eV": 3.0, "difference_as_percent_of_the_gap": -1.0}}, "formation_energy_from_the_elements_in_mid_gap": {"VASP_eV": 11.85, "dft_eV": 11.77, "difference_as_percent": -0.7}, "search_by_charge": {"+2": "It found no state more than 0.05 eV lower.", "0": "It found no state more than 0.05 eV lower.", "−2": "It found no state more than 0.05 eV lower."}}}, "HSE06": {"method": {"name": "HSE06 supercell at one k-point, with the atoms relaxed from where r²SCAN left them after a search in PBEsol, and corrected for its size, with r²SCAN's changes of energy in a larger supercell of 315 atoms", "program": "Our DFT code, after the semilocal runs in VASP 6.6.1, with our own scripts for the search, the relaxations and the size correction", "known_error": "As it's run here, against 9 measured levels of interstitials (all in Si or Ge), this method was 0.13 eV off on average, or 12% of the gap (28% at worst), where guessing mid-gap is 26% off. Any that it didn't find in the gap (2) count as at its edge. That missed our pass mark, since it lacked over a fifth of the levels. It gave no value for 1 more. The tests of the method as it's run here weren't blind: the calculation, and our rules for which values count, were refined after results on those cases had been seen, though nothing was fitted to them."}, "values": {"host_band_gap_eV": 3.81, "stable_charges": [2, 0, -2], "transition_levels": [{"charges": "+2/0", "above_valence_band_eV": 1.49, "below_conduction_band_eV": 2.32}, {"charges": "0/-2", "above_valence_band_eV": 2.97, "below_conduction_band_eV": 0.84}]}}, "DD-RSH-CAM": {"method": {"name": "DD-RSH-CAM supercell at one k-point, with the atoms relaxed from where r²SCAN left them after a search in PBEsol, and corrected for its size, with r²SCAN's changes of energy in a larger supercell of 315 atoms", "program": "Our DFT code, after the semilocal runs in VASP 6.6.1, with our own scripts for the search, the relaxations and the size correction", "known_error": "As it's run here, against 9 measured levels of interstitials (all in Si or Ge), this method was 0.23 eV off on average, or 20% of the gap (54% at worst), and mostly too high, where guessing mid-gap is 26% off. Any that it didn't find in the gap (2) count as at its edge. That missed our pass mark, since it lacked over a fifth of the levels. It gave no value for 1 more. The tests of the method as it's run here weren't blind: the calculation, and our rules for which values count, were refined after results on those cases had been seen, though nothing was fitted to them."}, "values": {"host_band_gap_eV": 4.02, "stable_charges": [2, 0, -2], "transition_levels": [{"charges": "+2/0", "above_valence_band_eV": 1.59, "below_conduction_band_eV": 2.43}, {"charges": "0/-2", "above_valence_band_eV": 3.07, "below_conduction_band_eV": 0.94}]}}}, "formation_energy_from_the_elements_in_mid_gap": {"about": "The guest comes from its element at 0 K, and any atom that it replaces returns to its own, so no compound limits their chemical potentials. The Fermi level is in the middle of HSE06's gap, and each method has its own lowest charge there. The elements have r²SCAN's structures and magnetic orders in each method, but for weak moments and moves worth under 0.05 eV, and any change that r²SCAN found in a larger supercell is added in each. Unless it's noted otherwise, the r²SCAN and rev-vdW-DF2 values are VASP's, shifted by our DFT code's difference from it on single points in r²SCAN. The HSE06 value comes from the same code and supercells as its levels, with no dispersion forces. The rev-vdW-DF2 value comes from single points in VASP on r²SCAN's structures and spins, at each charge within 0.5 eV of the lowest in r²SCAN. HSE06's and rev-vdW-DF2's formation energies haven't been checked against measurements.", "r²SCAN": {"program": "VASP, shifted towards our DFT code", "charge": 0, "energy_eV": 11.77}, "HSE06": {"program": "our DFT code", "charge": 0, "energy_eV": 11.65, "by_charge_with_fermi_level_at_valence_band_top_eV": {"+2": 8.68, "0": 11.65, "−2": 17.59}}, "rev-vdW-DF2": {"program": "VASP, shifted towards our DFT code", "charge": 0, "energy_eV": 10.84}, "agreement": {"on_the_sign": "they agree", "spread_eV": 0.93, "spread_as_percent_of_the_mean_size": 8}}, "explaining_quantities": {"about": "These are for the first supercell, and the charges that came out stable, except those whose energy is only an estimate. Each functional relaxes from the last one's structure, and stops once it's predicted to gain under 8 meV more (16 in r²SCAN, after its first step), so distances may be a few hundredths of an Å off its own minimum, or still the last one's. One k-point can split bonds that should be equal, by as much as 6% for a soft centre in a narrow gap, and so a splitting of that size doesn't show a real distortion. A guest's move off its site may be false too. Orbitals are Kohn–Sham ones at the supercell's one k-point, which misses the band edges, and count from that functional's own valence-band top with no correction for the cell's charge, so they aren't transition levels. The nearest atoms needn't all be bonded.", "host_band_edges_on_r²SCAN's_structure_with_the_mean_potentials_aligned": {"r²SCAN": {"valence_band_top_eV": 0.0, "conduction_band_bottom_eV": 3.24}, "HSE06": {"valence_band_top_eV": -0.43, "conduction_band_bottom_eV": 3.37}}, "host_static_permittivity_in_r²SCAN_principal_values": [7.3, 8.0, 8.2], "r²SCAN": {"moments_and_shares": "within VASP's atomic spheres", "by_charge": {"+2": {"nearest_atoms_Å": {"C": [1.71, 2.12], "B": [2.37, 2.37]}, "largest_move_of_a_host_atom_Å": 3.39, "the_cell's_moment_μB": 0, "highest_filled_orbital": {"eV": -0.28, "percent_on_the_guest": 0}, "lowest_empty_orbital": {"eV": 2.21, "percent_on_the_guest": 0}}, "0": {"nearest_atoms_Å": {"C": [1.73, 2.16], "B": [2.4, 2.4]}, "largest_move_of_a_host_atom_Å": 3.51, "the_cell's_moment_μB": 0, "highest_filled_orbital": {"eV": 0.78, "percent_on_the_guest": 0}, "lowest_empty_orbital": {"eV": 3.19, "percent_on_the_guest": 1}}, "-2": {"nearest_atoms_Å": {"C": [1.75, 2.15], "B": [2.36, 2.41]}, "largest_move_of_a_host_atom_Å": 3.7, "the_cell's_moment_μB": 0, "highest_filled_orbital": {"eV": 1.28, "percent_on_the_guest": 0}, "lowest_empty_orbital": {"eV": 3.04, "percent_on_the_guest": 0}}}}, "HSE06": {"moments_and_shares": "Hirshfeld's and Voronoi's, in our DFT code", "by_charge": {"+2": {"nearest_atoms_Å": {"C": [1.7, 2.1], "B": [2.37, 2.37]}, "largest_move_of_a_host_atom_Å": 3.39, "the_cell's_moment_μB": 0, "highest_filled_orbital": {"eV": -0.38, "percent_on_the_guest": 0}, "lowest_empty_orbital": {"eV": 2.8, "percent_on_the_guest": 1}}, "0": {"nearest_atoms_Å": {"C": [1.71, 2.14], "B": [2.39, 2.4]}, "largest_move_of_a_host_atom_Å": 3.5, "the_cell's_moment_μB": 0, "highest_filled_orbital": {"eV": 0.76, "percent_on_the_guest": 0}, "lowest_empty_orbital": {"eV": 3.81, "percent_on_the_guest": 1}}, "-2": {"nearest_atoms_Å": {"C": [1.73, 2.15], "B": [2.36, 2.41]}, "largest_move_of_a_host_atom_Å": 3.68, "the_cell's_moment_μB": 0, "highest_filled_orbital": {"eV": 1.34, "percent_on_the_guest": 0}, "lowest_empty_orbital": {"eV": 3.66, "percent_on_the_guest": 1}}}}, "DD-RSH-CAM": {"moments_and_shares": "Hirshfeld's and Voronoi's, in our DFT code", "by_charge": {"+2": {"nearest_atoms_Å": {"C": [1.7, 2.1], "B": [2.37, 2.37]}, "largest_move_of_a_host_atom_Å": 3.38, "the_cell's_moment_μB": 0, "highest_filled_orbital": {"eV": -0.39, "percent_on_the_guest": 0}, "lowest_empty_orbital": {"eV": 3.01, "percent_on_the_guest": 1}}, "0": {"nearest_atoms_Å": {"C": [1.71, 2.14], "B": [2.38, 2.4]}, "largest_move_of_a_host_atom_Å": 3.5, "the_cell's_moment_μB": 0, "highest_filled_orbital": {"eV": 0.73, "percent_on_the_guest": 0}, "lowest_empty_orbital": {"eV": 4.02, "percent_on_the_guest": 1}}, "-2": {"nearest_atoms_Å": {"C": [1.73, 2.15], "B": [2.36, 2.4]}, "largest_move_of_a_host_atom_Å": 3.68, "the_cell's_moment_μB": 0, "highest_filled_orbital": {"eV": 1.31, "percent_on_the_guest": 0}, "lowest_empty_orbital": {"eV": 3.86, "percent_on_the_guest": 1}}}}}, "structure": {"host": {"relaxed_in": "r²SCAN", "relaxed_by": "our DFT code", "cell": {"a": 8.752, "b": 5.594, "c": 5.045, "beta": 118.81}, "sites": [["B", "2a", 0, 0, 0], ["B", "2a", 0.1853, 0, 0.6569], ["B", "2a", 0.3835, 0, 0.6313], ["B", "2a", 0.694, 0, 0.8085], ["B", "4b", 0.0249, 0.1624, 0.324], ["B", "4b", 0.1327, 0.2567, 0.1186], ["B", "4b", 0.251, 0.2543, 0.5142], ["B", "4b", 0.3567, 0.1609, 0.3041], ["C", "2a", 0.1965, 0, 0.9944], ["C", "2a", 0.5729, 0, 0.9234], ["C", "2a", 0.8176, 0, 0.701]], "starting_structure": "a calculated one from the Alexandria database"}, "defect_in_r²SCAN": {"supercell_vectors_Å": [[-4.862, 0.0, 8.841], [-8.752, -5.594, 0.0], [8.752, -5.594, 0.0]], "the_16_nearest_atoms_from_the_guest_by_charge_Å": {"+2": [["C", -1.59, 0.0, 0.64], ["C", 1.99, 0.0, -0.75], ["B", -1.32, -1.37, 1.4], ["B", -1.32, 1.38, 1.4], ["B", 1.42, -1.39, -1.38], ["B", 1.42, 1.39, -1.38], ["B", -2.3, 0.0, -0.78], ["B", 2.45, 0.0, 0.76], ["B", 0.3, -1.87, 2.13], ["B", 0.3, 1.88, 2.13], ["B", -0.16, -1.86, -2.18], ["B", -0.17, 1.87, -2.18], ["B", 0.42, -2.77, -0.71], ["C", -0.34, -2.77, 0.78], ["B", 0.42, 2.78, -0.71], ["B", -1.62, -0.9, -2.23]], "0": [["C", -1.6, 0.0, 0.68], ["C", 1.98, 0.01, -0.86], ["B", -1.34, -1.35, 1.47], ["B", 1.38, 1.41, -1.37], ["B", 1.39, -1.4, -1.38], ["B", -1.34, 1.36, 1.46], ["B", -2.33, 0.01, -0.74], ["B", 2.46, 0.01, 0.68], ["B", -0.21, -1.9, -2.13], ["B", -0.22, 1.91, -2.14], ["B", 0.26, -1.85, 2.18], ["B", 0.4, -2.77, -0.67], ["B", 0.26, 1.86, 2.18], ["B", -1.65, -0.9, -2.19], ["B", 0.39, 2.78, -0.67], ["B", -1.65, 0.91, -2.19]], "-2": [["C", -1.61, 0.0, 0.69], ["C", 1.97, -0.01, -0.86], ["B", 1.31, -1.42, -1.36], ["B", 1.39, 1.4, -1.37], ["B", -1.37, 1.35, 1.51], ["B", -1.38, -1.36, 1.49], ["B", -2.37, 0.0, -0.72], ["B", 2.4, -0.01, 0.7], ["B", -0.24, 1.9, -2.12], ["B", 0.36, 2.77, -0.65], ["B", -0.3, -1.92, -2.12], ["B", 0.32, -2.78, -0.65], ["B", 0.22, -1.87, 2.2], ["B", 0.23, 1.86, 2.22], ["B", -1.69, 0.9, -2.18], ["B", -1.71, -0.91, -2.17]]}}}, "notes": {"on all the methods": ["Where this defect is positive or negative, the Ar atom itself probably stays neutral, and the carriers lie mostly on the host's atoms, so those levels aren't Ar's own. It wasn't tested whether the same distortion would hold them without the Ar, and no barrier to it was calculated.", "Charges from +2 to −2 were calculated, in a supercell of 120 atoms whose images lie 10.1 Å apart. There, at one mean-value k-point, away from Γ, VASP relaxed 182 defect structures with PBEsol, and then, with r²SCAN, the best at each charge that the defect held. A relaxation stops, often at its first step in the second functional, once it is predicted to gain under 4 meV more in the first or 8 meV in the second (16 after its first step), and that gain is counted. One that runs out of steps may have up to 50 meV left. The size correction (after Kumagai and Oba) uses a static permittivity of 7.3 to 8.2 by axis. Of the structures in PBEsol, 120 began from random places, at charges of +2, +1, 0, −1 and −2. An earlier best structure at each such charge was also relaxed further in PBEsol, towards a tolerance of 0.2 meV. Where PBEsol left other forms near the best there, the lowest few were relaxed in r²SCAN too. Last, five in PBEsol began from the best structure of a nearby charge, which led to a lower state at a charge of −1 and −2. That stage, with its finds carried to nearby charges, lowered the first supercell's own state by 1.62 eV at +2, 1.69 eV at +1, 1.91 eV at 0, 1.70 eV at −1 and 2.32 eV at −2.", "Only its likeliest places and some random ones were calculated, so a lower one may have been missed.", "A guest that takes a host atom's site, and leaves that atom between the others, can count as this defect too, but the search often misses such forms. The values aren't compared with those of the two as separate defects, which may cost less.", "At a charge of +2, 0 and −2 it has in effect taken one B's site in the first supercell, so the atom without a site is the host's.", "Only the nearest neighbours are listed, so longer bonds may be left out.", "Every value leaves out spin–orbit coupling, which in r²SCAN hardly changes the host's gap.", "The host was relaxed with its symmetry kept. On a coarser k-mesh that both codes took, VASP's gap with the supercell's PAW files differs from our DFT code's in HSE06 by −0.003 eV (−0.1%), and in DD-RSH-CAM by −0.001 eV (+0.0%).", "DD-RSH-CAM's share of exact exchange comes from the electronic permittivity in r²SCAN, and wasn't made self-consistent. Fitted to the screening in the random-phase approximation on r²SCAN's bands, its inverse range is 1.51 Å⁻¹.", "The search can still miss a lower structure. In 91 settled defects of a random sample, twelve further random starting structures at each charge that they held lowered the least energy at some Fermi level by over 0.1 eV in 11, in r²SCAN's first supercell. The median of those falls was 0.4 eV (17% of the gap), and the largest 1.9 eV. Counting unstable charges too, 27 of 424 states fell by over 0.1 eV. This record's search had one more round than was tested there, and how often that still misses a structure wasn't measured.", "To scale any error here, 0.1 eV is 2.6% of this crystal's gap in HSE06. The tests and other runs of ours that the methods' notes cite mostly used earlier builds of the programs."], "on r²SCAN": ["Aligned by the mean electrostatic potential, HSE06's valence-band top lies 0.43 eV below r²SCAN's, and its conduction-band bottom 0.13 eV above r²SCAN's, whose gap is 3.24 eV with the supercell's settings. Unless it is said below, a deep level stays put while those edges move, so its depth changes by that edge's shift.", "With r²SCAN, VASP also relaxed the states that are stable or nearly so in a larger supercell, of 315 atoms whose images lie 13.3 Å apart, and corrected them likewise. That changed their energies by −0.02 eV at +2, +0.01 eV at +1, +0.03 eV at 0, +0.01 eV at −1 and +0.13 eV at −2. The results include those changes, while the structures and the relaxation that follows a capture are the first cell's. Any other charge takes the change of the nearest one that was repeated. Counting from the valence-band top, the first cell alone gave (+2/0) at 1.57 eV; (0/−2) at 2.99 eV.", "The level (+2/0) takes more than one electron at once (negative U), and there the charge +1 lies 0.18 eV higher. The level (0/−2) takes more than one electron at once (negative U), and there the charge −1 lies 0.45 eV higher.", "At a charge of 0, it has 1 C at 1.73 Å, and one B atom has moved 3.5 Å away from it. At a charge of −2, it has 1 C at 1.75 Å, and one B atom has moved 3.7 Å away from it.", "Of that relaxation, 0.04 eV is the correction for the cell's size, mostly for the ions' polarisation beyond it. The motion and its forces are only those within the cell. By the forces that set off that motion, the phonons' mean energy is 65 meV, and so the Huang–Rhys factor is 4.8. That makes the band 0.34 eV wide at half its height in the cold, and 0.36 eV at 300 K. The two states' parabolas cross 2.3 eV up, which is the classical barrier to capture without light. Any error in HSE06's gap passes into these energies. That isn't among the levels above, since the state at a charge of +1 misses being stable by 0.18 eV where it comes nearest. In that state, with one unpaired electron and 46% of the atoms' spin on two B, it has 1 C at 1.72 Å, and one B atom has moved 3.4 Å away from it. Stiff modes rule the phonons' mean energy, so the Huang–Rhys factor is a lower bound. In our tests of an earlier version of this method in GaN, emission peaks were 0.15 to 0.9 eV too low, or 4 to 26% of its gap.", "HSE06 often makes so wide a gap too narrow, by a few tenths of an eV or, in the widest, by over 2 eV, so levels may lie further from one edge or both than is given, and one just inside the true gap may be missed. The edges' error also passes into the formation energies of charged states, and of those with a shallow or localised carrier.", "The chemical potentials rest on energies at 0 K in r²SCAN, by our DFT code, of the elements, the host and any competing phases, each relaxed within its symmetry and searched for lower magnetic states in small cells. Those phases were picked from lists of known and predicted crystals by earlier calculations and learned potentials' estimates, so one may have been missed. Unmeasured cells that seem to be only the host with a little of the guest weren't counted."], "on HSE06": ["Our DFT code then relaxed the perfect cell and five of the defect's structures in HSE06, on the same lattice. The perfect cell's atoms hardly moved. The valence-band top and the gap of 3.81 eV are HSE06's by our DFT code for the crystal's own cell, whose atoms were relaxed likewise, but on a k-mesh and with its symmetry kept. That widened the gap by 0.01 eV.", "At each structure's end our DFT code searched for a lower electronic state, with the net spin free. The atoms were held in that search, so it can miss a state that is lower only once they have moved. For the states that count it found none more than 0.03 eV lower.", "With r²SCAN, VASP also relaxed the states that are stable or nearly so in a larger supercell, of 315 atoms whose images lie 13.3 Å apart, and corrected them likewise. That changed their energies by −0.02 eV at +2, +0.01 eV at +1, +0.03 eV at 0, +0.01 eV at −1 and +0.13 eV at −2. HSE06 wasn't run in that cell, and its energies at those charges are given the same changes. Any other charge takes the change of the nearest one that was repeated.", "As the Fermi level rises through the gap, the defect's charge goes from +2 to 0, then −2. (+2/0) lies 1.49 eV above the valence-band top and 2.32 eV below the conduction-band bottom. It takes more than one electron at once (negative U), and there the charge +1 lies 0.23 eV higher. (0/−2) lies 2.97 eV above the valence-band top and 0.84 eV below the conduction-band bottom. It takes more than one electron at once (negative U), and there the charge −1 lies 0.52 eV higher.", "Counting from the valence-band top, the study from r²SCAN's energies, in HSE06's gap of 3.80 eV on r²SCAN's structure, has (+2/0) at 1.59 eV; (0/−2) at 3.04 eV.", "At a charge of +2, it has 1 C at 1.70 Å, and one B atom has moved 3.4 Å away from it. At a charge of −2, it has 1 C at 1.73 Å, and one B atom has moved 3.7 Å away from it.", "The defect's own relaxation in HSE06 gained 0.02 eV at +2, 0.02 eV at +1, 0.03 eV at 0, 0.03 eV at −1 and 0.02 eV at −2.", "The following capture's numbers are only for information, and aren't settled, since one of its two states isn't counted as stable. At a charge of +2 the defect can capture an electron from the conduction-band bottom, which frees 2.09 eV. The atoms then move, by 2.1 amu^½ Å in mass-weighted distance, and give 0.37 eV to phonons, so the emission peaks at 1.72 eV. Of that relaxation, 0.03 eV is the correction for the cell's size, mostly for the ions' polarisation beyond it. The motion and its forces are only those within the cell. By the forces that set off that motion, the phonons' mean energy is 56 meV, and so the Huang–Rhys factor is 6.5. That makes the band 0.34 eV wide at half its height in the cold, and 0.38 eV at 300 K. The two states' parabolas cross 2.0 eV up, which is the classical barrier to capture without light. Any error in HSE06's gap passes into these energies. This capture is at the level (+2/+1), 1.72 eV above the valence-band top and 2.09 eV below the conduction-band bottom. That isn't among the levels above, since the state at a charge of +1 misses being stable by 0.23 eV where it comes nearest. In that state, with one unpaired electron and 36% of the atoms' spin on two B, it has 1 C at 1.70 Å, and one B atom has moved 3.4 Å away from it.", "HSE06 often makes so wide a gap too narrow, by a few tenths of an eV or, in the widest, by over 2 eV, so levels may lie further from one edge or both than is given, and one just inside the true gap may be missed."], "on DD-RSH-CAM": ["Our DFT code then relaxed the perfect cell and five of the defect's structures in DD-RSH-CAM, on the same lattice. The perfect cell's atoms hardly moved. The valence-band top and the gap of 4.02 eV are DD-RSH-CAM's by our DFT code for the crystal's own cell, whose atoms were relaxed likewise, but on a k-mesh and with its symmetry kept. That narrowed the gap by 0.01 eV. DD-RSH-CAM's share of exact exchange falls from 100% at short range to 15% at long range, which is the inverse of the crystal's electronic permittivity, and is half way between at 0.3 Å.", "At each structure's end our DFT code searched for a lower electronic state, with the net spin free. The atoms were held in that search, so it can miss a state that is lower only once they have moved. For the states that count it found none more than 0.03 eV lower.", "With r²SCAN, VASP also relaxed the states that are stable or nearly so in a larger supercell, of 315 atoms whose images lie 13.3 Å apart, and corrected them likewise. That changed their energies by −0.02 eV at +2, +0.01 eV at +1, +0.03 eV at 0, +0.01 eV at −1 and +0.13 eV at −2. DD-RSH-CAM wasn't run in that cell, and its energies at those charges are given the same changes. Any other charge takes the change of the nearest one that was repeated.", "As the Fermi level rises through the gap, the defect's charge goes from +2 to 0, then −2. (+2/0) lies 1.59 eV above the valence-band top and 2.43 eV below the conduction-band bottom. It takes more than one electron at once (negative U), and there the charge +1 lies 0.23 eV higher. (0/−2) lies 3.07 eV above the valence-band top and 0.94 eV below the conduction-band bottom. It takes more than one electron at once (negative U), and there the charge −1 lies 0.51 eV higher.", "Counting from the valence-band top, the study from r²SCAN's energies, in HSE06's gap of 3.8 eV, has (+2/0) at 1.59 eV; (0/−2) at 3.04 eV. That puts (+2/0) 2.20 eV and (0/−2) 0.76 eV below HSE06's conduction-band bottom.", "At a charge of +2, it has 1 C at 1.70 Å, and one B atom has moved 3.4 Å away from it. At a charge of −2, it has 1 C at 1.73 Å, and one B atom has moved 3.7 Å away from it.", "The defect's own relaxation in DD-RSH-CAM gained 0.02 eV at +2, 0.02 eV at +1, 0.03 eV at 0, 0.03 eV at −1 and 0.02 eV at −2.", "The following capture's numbers are only for information, and aren't settled, since one of its two states isn't counted as stable. At a charge of +2 the defect can capture an electron from the conduction-band bottom, which frees 2.20 eV. The atoms then move, by 2.1 amu^½ Å in mass-weighted distance, and give 0.36 eV to phonons, so the emission peaks at 1.84 eV. Of that relaxation, 0.03 eV is the correction for the cell's size, mostly for the ions' polarisation beyond it. The motion and its forces are only those within the cell. By the forces that set off that motion, the phonons' mean energy is 57 meV, and so the Huang–Rhys factor is 6.4. That makes the band 0.34 eV wide at half its height in the cold, and 0.38 eV at 300 K. The two states' parabolas cross 2.3 eV up, which is the classical barrier to capture without light. Any error in DD-RSH-CAM's gap passes into these energies. This capture is at the level (+2/+1), 1.82 eV above the valence-band top and 2.20 eV below the conduction-band bottom. That isn't among the levels above, since the state at a charge of +1 misses being stable by 0.23 eV where it comes nearest."]}, "run_times": ["HSE06 single point, with a search for lower states, in our DFT code, 2 runs (120 to 121 atoms): 161 to 217 s each on 8 vCPUs (AMD EPYC).", "HSE06 relaxation, with a search for lower states, in our DFT code, 6 runs (120 to 121 atoms): 82 to 585 s each on 8 vCPUs (AMD EPYC, Intel Xeon).", "HSE06 band edges of the host in our DFT code (15 atoms): 17 s on 16 vCPUs (AMD EPYC).", "HSE06 relaxation of the host's own cell in our DFT code (15 atoms): 28 s on 8 vCPUs (AMD EPYC).", "HSE06 band edges of the host in our DFT code (15 atoms): 174 s on 8 vCPUs (Intel Xeon).", "DD-RSH-CAM single point, with a search for lower states, in our DFT code, 2 runs (120 to 121 atoms): 174 to 212 s each on 8 vCPUs (AMD EPYC).", "DD-RSH-CAM relaxation, with a search for lower states, in our DFT code, 6 runs (120 to 121 atoms): 95 to 2,135 s each on 8 vCPUs (AMD EPYC, Intel Xeon).", "DD-RSH-CAM band edges of the host in our DFT code (15 atoms): 22 s on 16 vCPUs (AMD EPYC).", "DD-RSH-CAM relaxation of the host's own cell in our DFT code (15 atoms): 44 s on 8 vCPUs (AMD EPYC).", "DD-RSH-CAM band edges of the host in our DFT code (15 atoms): 63 s on 8 vCPUs (AMD EPYC).", "HSE06 single point of a reference in our DFT code (1 atoms): 7 s on 8 vCPUs (Intel Xeon).", "r²SCAN single point, with a search for lower states, in our DFT code, 4 runs (120 to 121 atoms): 39 to 133 s each on 8 vCPUs (AMD EPYC, Intel Xeon).", "r²SCAN single point of a reference in our DFT code (1 atoms): 6 s on 8 vCPUs (Intel Xeon)."]}